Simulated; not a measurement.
{"formula": "CoIrCuGe", "space_group": "F-43m", "property": "Bader charges", "method": {"name": "r²SCAN, with Bader's analysis of the density", "program": "our DFT code", "known_error": "In our tests on over 100 crystals, our DFT code's and VASP's mean charges of an element differed by 0.01 e in the median, and by about 0.3 e at most, in perchlorates, where our DFT code's match a calculation with all the electrons."}, "notes": ["A Bader charge is not an oxidation state: in a salt it's usually smaller, and in an alloy it also counts how the atoms share the space.", "Our own script averages the atoms' charges, and gives any maximum of the density on a bond between two like atoms of a non-metal or metalloid to those atoms.", "Electrons between the atoms, as in an electride, count as an atom's unless the density has a maximum there.", "The values leave out spin–orbit coupling.", "The remaining notes are on the crystal's structure and ground state.", "r²SCAN puts the magnetic metals Cr, Fe and Co too low in energy beside many of their compounds, so one that has been made can seem unstable, most of all where that element is among its competing phases.", "r²SCAN can give a metal moments that are too large, or that the real one lacks, and can choose the wrong order."], "structure": {"cell": {"a": 5.871}, "sites": [["Co", "4a", 0, 0, 0], ["Ir", "4b", 0.5, 0.5, 0.5], ["Cu", "4c", 0.25, 0.25, 0.25], ["Ge", "4d", 0.75, 0.75, 0.75]], "relaxed_in": "r²SCAN", "starting_structure": "a calculated one from the Open Quantum Materials Database"}, "values": {"mean_charges_e": {"Co": 0.27, "Ir": -0.93, "Cu": 0.22, "Ge": 0.43}, "mean_basin_volumes_Å3": {"Co": 10.7, "Ir": 17.8, "Cu": 10.1, "Ge": 12.0}}, "ground_state": {"method": "r²SCAN", "program": "our DFT code", "energy_above_hull_meV_per_atom": 117, "magnetic_order": "antiferromagnetic"}, "run_times": {"this_property": ["Our DFT code, r²SCAN single point with Bader charges (8 atoms, 864 k-points, spin-polarised): 88 s on 4 vCPUs (AMD EPYC)."]}}